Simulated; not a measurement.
{"formula": "CsCO3", "space_group": "P2_1/c", "property": "band gap", "method": {"name": "HSE06, without phonons or spin–orbit coupling, but for the values that name the coupling", "program": "dft"}, "notes": ["HSE06's band edges were sought on its k-mesh, at points where the ground state's bands lie at or near their edges, and where its own levels pointed to a narrower gap. So a place that symmetry doesn't fix is usually taken from those bands, and is only rough.", "Coordinates of k are in the reciprocal axes of the conventional cell."], "caution": "The crystal's structure or ground state is in some doubt; see the notes after the results.", "values": {"band_gap_eV": 6.49, "gap_type": "indirect", "valence_top_at": "Γ", "conduction_bottom_at": "near k = (0, 0.2, 0)", "least_direct_gap_eV": 6.53, "least_direct_gap_at": "near k = (0, 0.2, 0)", "band_gap_with_spin_orbit_eV": 6.48}, "structure": {"cell": {"a": 5.334, "b": 5.989, "c": 11.178, "beta": 88.15}, "sites": [["Cs", "4e", 0.0466, 0.2157, 0.3593], ["C", "4e", 0.4523, 0.7356, 0.4], ["O", "4e", 0.2221, 0.7162, 0.3935], ["O", "4e", 0.3983, 0.1254, 0.6437], ["O", "4e", 0.4132, 0.0783, 0.0321]], "relaxed_in": "r²SCAN", "starting_structure": "a calculated one from the Alexandria database"}, "ground_state": {"method": "r²SCAN", "program": "dft", "energy_above_hull_meV_per_atom": 52, "band_gap_eV": 4.91, "magnetic_order": "none"}, "notes_on_the_results": {"notes": ["At their nearest, the two edges' k-points lie 0.21 Å⁻¹ apart.", "The gap with spin–orbit coupling is HSE06's, less the 0.01 eV that the coupling takes from the gap in r²SCAN on this structure.", "The remaining notes are on the crystal's structure and ground state.", "Another structure of this formula, one built by analogy with a form of RbCO₃, in space group C2/c, lies 11 meV per atom below the crystal."], "on_the_method": {"known_error": "In our tests on 19 crystals other than halides to which it gave over 6 eV, HSE06 missed the measured gap, mostly an edge of absorption, by 0.65 eV on average, and was usually too narrow."}}, "run_times": {"this_property": ["HSE06 single point with band energies (20 atoms, 18 k-points, bands at 7 k-points): 33 s on 16 vCPUs (Intel Xeon).", "r²SCAN+SOC single point with band energies (20 atoms, 24 k-points, with a search for the band edges over many further k-points): 17 s on 16 vCPUs (AMD EPYC).", "Together these used 13 vCPU-minutes.", "Of these, the runs added for a study of the band edges with spin–orbit coupling (methods run: r²SCAN+SOC) used 4.5 vCPU-minutes.", "A calculation may also rest on runs that weren't added for it."]}}